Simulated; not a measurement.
{"formula": "Rb3CaCe2S6", "space_group": "C2/m", "property": "orbital make-up of the electronic states", "method": {"name": "r²SCAN+rVV10, with Löwdin's projections of the states", "program": "our DFT code", "known_error": "In our tests on 61 crystals, our DFT code and VASP agreed within 0.05 eV on a centre and 1 point on a share nine times in ten, but another choice of orbitals often changes a share by 10 to 60% of itself, and typically moves a centre by 0.1 eV, or by 0.3 for an early metal's d and 0.7 for a metal's p."}, "notes": ["Our DFT code projects the states on free atoms' orbitals, made orthogonal by Löwdin's method, and our own script averages over energy, so counts and shares are approximate.", "A shell's centre is the mean energy of the middle 80% of its filled states, over all its element's atoms, and its marks are the means around their 10% and 90% points. Its count includes its share of the bonds, so a formally empty shell has one too.", "Energies are from the Fermi level, and states are counted down to −12 eV, or −17 for Rb 4p, Ce 5d and S 3p. A shell may have gaps between its marks, so its centre is a mean and needn't be a level. Weight in a distant band can pull a mark far out, and the centre too.", "Densities of states are of both spins, and are converged to about 5%, except beside narrow peaks and in dips. Those at the Fermi level are averaged over about 0.1 eV, so beside a steep edge they take in its tail.", "The empty d shell of Rb isn't projected on, though those of Ca, Sr and Ba are. So the other atoms' figures take in part of that weight, and can read up to about a fifth higher than they would beside one of those three.", "Most metals' empty p shells aren't projected on, so their neighbours' counts and shares take in part of that weight.", "The empty d shell of Ca is projected on for the shares, and not for the counts.", "The d shells of Ca and Ce are wide enough to take in part of the neighbours' states, so their weight in the filled states and at the Fermi level can be too high.", "These states are calculated without spin–orbit coupling, which would split Ce 4f and Rb 4p.", "The remaining notes are on the crystal's structure and ground state.", "r²SCAN leaves the 4f electron of trivalent Ce at the Fermi level, which can make an insulator a metal. A partly filled 4f shell has several states in r²SCAN, and a calculation can end in one that is up to 0.1 eV per atom above the lowest.", "r²SCAN+rVV10 can give a metal moments that are too large, or that the real one lacks, and can choose the wrong order."], "caution": "The crystal's structure or ground state is in some doubt; see the notes after the results.", "values": {"filled_shells": {"Rb 4p": {"electrons_per_atom": 6.0, "centre_eV": -11.13, "lower_mark_eV": -11.8, "upper_mark_eV": -10.9}, "Ce 5d": {"electrons_per_atom": 2.0, "centre_eV": null, "lower_mark_eV": null, "upper_mark_eV": -2.1}, "Ce 4f": {"electrons_per_atom": 1.1, "centre_eV": -0.9, "lower_mark_eV": -2.2, "upper_mark_eV": 0.0}, "S 3p": {"electrons_per_atom": 4.9, "centre_eV": -2.3, "lower_mark_eV": -3.2, "upper_mark_eV": -1.6}}, "states_at_the_fermi_level_per_eV_per_atom": 0.9, "mean_states_per_eV_per_atom_in_ranges_from_the_fermi_level": {"−1.5 to 0 eV": 0.14, "−0.3 to 0 eV": 0.28, "0 to 0.3 eV": 0.28, "0 to 1.5 eV": 1.37}, "shares_at_the_fermi_level_percent": {"Ce 4f": 99}, "states_at_the_fermi_level_per_eV_per_atom_of_its_element": {"Ca 3d": 0.007, "Ce 5d": 0.004, "Ce 4f": 5.35, "S 3p": 0.003}}, "structure": {"cell": {"a": 7.215, "b": 12.488, "c": 7.947, "beta": 107.58}, "sites": [["Rb", "2a", 0, 0, 0], ["Rb", "4g", 0, 0.337, 0], ["Ca", "2d", 0, 0.5, 0.5], ["Ce", "4h", 0, 0.1671, 0.5], ["S", "4i", 0.2236, 0, 0.6948], ["S", "8j", 0.2362, 0.3289, 0.6963]], "relaxed_in": "r²SCAN+rVV10", "starting_structure": "a calculated one from the Alexandria database"}, "ground_state": {"method": "r²SCAN+rVV10", "program": "our DFT code", "energy_above_hull_meV_per_atom": 0, "magnetic_order": "antiferromagnetic", "kind_of_order_is_decided_in_this_method": false}, "notes_on_the_results": {"notes": ["Part of Ce 5d lies far down, among the s bands, which pull its lower mark down to −12.1 eV, and can pull its centre too, which comes out at −3.86 eV, so neither is given as a value.", "Within 1.5 eV of the Fermi level the density of states, per eV and atom and averaged over about 0.1 eV, is highest (4.73) at +1.20 eV. It stays above half of that from +1.07 to +1.38 eV. Unaveraged, it is under 0.002, as in a gap or a very light band, from about −1.32 to −0.07 eV.", "The remaining notes are on the crystal's structure and ground state.", "The magnetic order is undecided, since the lowest states are too close to rank with confidence.", "The magnetic order is in doubt, since the runs that ranked the orders may have filled the orbitals differently.", "The ground state's Fermi level lies less than 0.1 eV above a gap of about 1.3 eV, with 2 electrons between them for every 24 atoms, and less than 0.1 eV below a gap of about 0.6 eV, with 2 holes between them for every 24 atoms."]}, "run_times": {"this_property": ["Our DFT code, r²SCAN+rVV10 single point with density of states, 2 runs (24 atoms, 75 k-points, 486-point k-mesh for the density of states, spin-polarised): 3.1 to 6.6 min each on 16 vCPUs.", "Of these, the runs added for the analysis of the shells (methods run: r²SCAN+rVV10) used 50 vCPU-minutes.", "Of these, the runs added for the analysis of the Fermi level (methods run: r²SCAN+rVV10) used 1.8 vCPU-hours.", "A calculation may also rest on runs that weren't added for it."]}}